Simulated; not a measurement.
{"formula": "Ba2RhIrN2", "space_group": "Pmmm", "property": "relaxed structure and formation energy", "method": {"name": "r²SCAN", "program": "dft", "known_error": "On compounds other than oxides and halides in our tests, it missed measured formation enthalpies by 0.06 eV per atom and volumes by 1.6% on average. Its competing phases and elements may have used any of our builds. Put on one zero, their energies agreed within 0.13 meV per atom in nine of ten, but about one magnetic run in fifty ended in another state."}, "notes": ["A learned potential took the relaxation's first steps, and DFT finished it. No distortion of lower symmetry was looked for, except any that an order of spins or orbitals brings, so the crystal may be unstable against one.", "The values with spin–orbit coupling rest on a further run, with no atom moved. All the others leave it out.", "The hull is built from a list of measured and predicted phases of these elements, in the same method. Most of those were relaxed by a learned potential and then loosely by DFT, which in a few left the potential's cell as it was.", "In our tests the cohesive energies of 22 transition metals missed by 0.4 eV per atom on average, and a compound carries its elements' errors in proportion.", "The states at the Fermi level are averaged over about 0.1 eV.", "A label such as N1 counts that element's sites, in the structure's order.", "The formation energy is relative to bcc Ba, fcc Rh, fcc Ir and N₂ molecules."], "caution": "Some of these results are doubtful; see the notes after them.", "structure": {"cell": {"a": 3.768, "b": 3.81, "c": 8.635}, "sites": [["Ba", "2q", 0, 0, 0.2473], ["Rh", "1f", 0.5, 0.5, 0], ["Ir", "1h", 0.5, 0.5, 0.5], ["N", "1b", 0.5, 0, 0], ["N", "1g", 0, 0.5, 0.5]], "relaxed_in": "r²SCAN", "before_relaxation": {"source": "a calculated one from the Open Quantum Materials Database", "space_group": "Pmmm", "cell": {"a": 3.791, "b": 3.839, "c": 8.674}, "sites": [["Ba", "2q", 0, 0, 0.2492], ["Rh", "1f", 0.5, 0.5, 0], ["Ir", "1h", 0.5, 0.5, 0.5], ["N", "1b", 0.5, 0, 0], ["N", "1g", 0, 0.5, 0.5]]}}, "values": {"formation_energy_eV_per_atom": -0.62, "energy_above_hull_meV_per_atom": 61, "cohesive_energy_eV_per_atom": 4.99, "band_gap_eV": 0.0, "states_at_fermi_level_per_eV_per_atom": 0.35, "unenhanced_sommerfeld_coefficient_mJ_per_K2_per_mol_of_atoms": 0.82, "density_g_per_cm3": 8.01, "volume_Å3_per_atom": 20.66, "magnetic_order": "none", "formation_energy_with_spin_orbit_eV_per_atom": -0.615, "band_gap_with_spin_orbit_eV": 0.0, "states_at_fermi_level_with_spin_orbit_per_eV_per_atom": 0.37, "dimensions_of_bonding": 3, "is_polar": false, "nearest_neighbours_Å": {"Ir–N": 1.88, "Rh–N": 1.91, "Ba–N": 2.85}, "neighbours": {"Ba": "4 N (2 at 2.85 and 2 at 2.90 Å), 4 Rh at 3.43 Å and 4 Ir at 3.46 Å", "Rh": "2 N at 1.91 Å (180° apart) and 8 Ba at 3.43 Å", "Ir": "2 N at 1.88 Å (180° apart) and 8 Ba at 3.46 Å", "N1": "2 Rh at 1.91 Å (180° apart) and 4 Ba at 2.85 Å [NRh₂Ba₄ octahedron, angles 83 to 97°]", "N2": "2 Ir at 1.88 Å (180° apart) and 4 Ba at 2.90 Å [NIr₂Ba₄ octahedron, angles 82 to 98°]"}, "shortest_distances_of_other_pairs_Å": {"Ba–Ba": 3.77, "Rh–Rh": 3.77, "Ir–Ir": 3.77}, "lowest_mixture_of_other_formulas": [{"formula": "BaIrN", "space_group": "P4/mmm", "share_of_atoms": 0.5, "formation_energy_eV_per_atom": -0.702, "structure_is_from": "our own calculations"}, {"formula": "BaRhN", "space_group": "P4/mmm", "share_of_atoms": 0.5, "formation_energy_eV_per_atom": -0.614, "structure_is_from": "our own calculations"}], "energy_above_that_mixture_meV_per_atom": 38}, "notes_on_the_results": {"notes": ["Through its 4 N, Ba shares edges with 2 Ba, and corners with 8 Ba (Ba–N–Ba 82 to 180°). That count leaves out Rh and Ir.", "The crystal lies 61 meV per atom above another structure of this formula, one from our own calculations in space group I4/mmm. That structure has a formation energy of −0.681 eV per atom and 21.5 Å³ per atom, and is listed with 6 atoms in its primitive cell. On its own mesh of k-points, that structure's gap is zero in r²SCAN.", "No lower state came from starting with parallel or opposed spins."]}, "run_times": {"relaxation_and_ground_state": ["The learned potential PET-MAD, first guess at the structure, which DFT may not use (6 atoms): 11 s on 4 vCPUs (AMD EPYC).", "r²SCAN single point, 15 runs: from 7 s (6 atoms, 252 k-points, light settings) to 28 s (12 atoms, 120 k-points, spin-polarised, light settings) on 4 vCPUs (AMD EPYC), summing to 3.5 min.", "r²SCAN relaxation (6 atoms, 294 k-points, 5 steps): 14 s on 4 vCPUs (AMD EPYC).", "r²SCAN single point with band energies (6 atoms, 360 k-points, bands at 324 k-points): 7 s on 16 vCPUs (AMD EPYC).", "r²SCAN single point with density of states (6 atoms, 144 k-points, 1,152-point k-mesh for the density of states): 24 s on 4 vCPUs (AMD EPYC).", "r²SCAN+SOC single point with density of states (6 atoms, 144 k-points, 1,152-point k-mesh for the density of states): 21 s on 16 vCPUs (AMD EPYC).", "Together these used 25 vCPU-minutes."]}}